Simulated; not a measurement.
{"formula": "Hf2FeB2", "space_group": "P4/mbm", "property": "Bader charges", "method": {"name": "r²SCAN, with Bader's analysis of the density", "program": "our DFT code", "known_error": "In our tests on over 100 crystals, our DFT code's and VASP's mean charges of an element differed by 0.01 e in the median, and by about 0.3 e at most, in perchlorates, where our DFT code's match a calculation with all the electrons."}, "notes": ["A Bader charge is not an oxidation state: in a salt it's usually smaller, and in an alloy it also counts how the atoms share the space.", "Our own script averages the atoms' charges, and gives any maximum of the density on a bond between two like atoms of a non-metal or metalloid to those atoms.", "Electrons between the atoms, as in an electride, count as an atom's unless the density has a maximum there.", "The values leave out spin–orbit coupling.", "The remaining notes are on the crystal's structure and ground state.", "r²SCAN puts the magnetic metals Cr, Fe and Co too low in energy beside many of their compounds, so one that has been made can seem unstable, most of all where that element is among its competing phases.", "r²SCAN can give a metal moments that are too large, or that the real one lacks, and can choose the wrong order."], "values": {"mean_charges_e": {"Hf": 1.63, "Fe": -0.44, "B": -1.41}, "mean_basin_volumes_Å3": {"Hf": 12.0, "Fe": 13.8, "B": 11.6}}, "structure": {"cell": {"a": 6, "c": 3.39}, "sites": [["Hf", "4g", 0.1825, 0.6825, 0], ["Fe", "2b", 0, 0, 0.5], ["B", "4h", 0.3924, 0.8924, 0.5]], "relaxed_in": "r²SCAN", "starting_structure": "a calculated one from the Alexandria database"}, "ground_state": {"method": "r²SCAN", "program": "our DFT code", "energy_above_hull_meV_per_atom": 70, "magnetic_order": "antiferromagnetic"}, "run_times": {"this_property": ["Our DFT code, r²SCAN single point with Bader charges (20 atoms, 360 k-points, spin-polarised): 1.7 min on 16 vCPUs (Intel Xeon)."]}}